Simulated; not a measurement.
{"formula": "CdAl4P4Se", "space_group": "R3m", "property": "lattice thermal conductivity", "of": {"temperature_K": 300}, "method": {"name": "the phonons' Boltzmann equation with three-phonon, four-phonon and isotope scattering, and wave-like tunnelling between branches, on forces from r²SCAN", "program": "The DFT code, phono3py 4.13 and FourPhonon 1.3, with our own scripts for the force constants", "known_error": "In our test of r²SCAN near 300 K on 44 crystals that are bonded in three dimensions, it lay typically 13% above single crystals' measured values and 50% above polycrystals', and one in ten was off by a factor of 2."}, "notes": ["The crystal is taken as perfectly ordered, and any mixing of its elements on one kind of site, as in a solid solution, would usually lower the conductivity, and greatly if their masses differ widely.", "The conductivity is a mean over directions, for the perfect lattice as it is at 0 K, whether or not that survives to this temperature.", "The force constants were fitted to the forces in 142 randomly displaced supercells, with Born charges found by perturbation theory with r²SCAN.", "The strongest bonds set the cubic forces' share, which says little of a loosely held atom.", "The carriers' medians are weighted by the heat that each mode carries, and that of the free path needn't be the product of the other two. These medians follow whichever modes still carry the heat, so more scattering can raise them.", "The carriers' speed along a direction is only its part that way, and the figures that name no direction are of the mean.", "Branches are counted from the lowest at each wavevector.", "The phonons' mesh has 867 wavevectors, and a listed mode's share of the heat is that of all its equivalent wavevectors together. The modes nearest Γ also stand for the longer waves that the mesh misses, so their shares, and those of the lowest frequencies, depend on the mesh. The four-phonon rates are sampled at random, so the lifetime and share of a mode that is scattered mostly that way can be far off.", "Tunnelling between branches is in the conductivity, and is left out of the shares of the heat and of the medians.", "The grains' walls are taken to scatter every phonon. The values by axis within one grain have the bulk crystal's tunnelling.", "Wavevectors q are in the reciprocal axes of the conventional cell.", "The remaining notes are on the crystal's structure and ground state.", "The gap in r²SCAN is typically 20 to 30% too narrow, by our tests."], "structure": {"cell": {"a": 3.923, "c": 49.153}, "sites": [["Cd", "3a", 0, 0, 0], ["Al", "3a", 0, 0, 0.1938], ["Al", "3a", 0, 0, 0.3992], ["Al", "3a", 0, 0, 0.5909], ["Al", "3a", 0, 0, 0.7965], ["P", "3a", 0, 0, 0.0507], ["P", "3a", 0, 0, 0.2423], ["P", "3a", 0, 0, 0.4477], ["P", "3a", 0, 0, 0.845], ["Se", "3a", 0, 0, 0.6396]], "relaxed_in": "r²SCAN", "starting_structure": "a calculated one, made by putting other elements into a structure from the Materials Project or the Crystallography Open Database and relaxing it with the learned potential PET-OMat"}, "values": {"conductivity_W_per_m_K": 17, "conductivity_by_axis_W_per_m_K": {"a": 22, "b": 22, "c": 5.3}, "isotopically_pure_conductivity_W_per_m_K": 17, "conductivity_in_100_nm_grains_W_per_m_K": 10, "conductivity_by_axis_within_one_100_nm_grain_W_per_m_K": {"a": 14, "b": 14, "c": 2.0}, "frequency_below_which_heat_is_carried_in_100_nm_grains_cm-1": {"50%": 138, "90%": 283}, "percent_of_heat_by_the_lowest_three_branches_in_100_nm_grains": 13, "lattice_thermal_diffusivity_mm2_per_s": 10, "isochoric_heat_capacity_MJ_per_m3_K": 1.62, "heat_carriers": {"median_free_path_nm": 45, "median_speed_km_per_s": 3.1, "median_lifetime_ps": 15, "percent_of_heat_capacity_that_carries_half_the_heat": 4.1}, "heat_carriers_along_the_best_direction": {"median_speed_km_per_s": 2.5, "median_lifetime_ps": 14, "percent_of_heat_capacity_that_carries_half_the_heat": 3.0}, "heat_carriers_along_the_worst_direction": {"median_speed_km_per_s": 2.4, "median_lifetime_ps": 60, "percent_of_heat_capacity_that_carries_half_the_heat": 0.13}, "frequency_below_which_heat_is_carried_cm-1": {"50%": 112, "90%": 240}, "percent_of_heat_by_frequency_cm-1": {"0 to 50": 20, "50 to 100": 26, "100 to 150": 24, "150 to 200": 16, "200 to 250": 5, "250 to 300": 4, "300 to 350": 1, "over 350": 5}, "percent_of_heat_by_branch": {"1": 7, "2": 8, "3": 7, "4": 15, "5": 13, "6": 6, "7 to 30": 44}, "modes_that_carry_the_most_heat": [{"branch": 1, "at": "q = (1/17, 0, 0)", "equivalent_wavevectors": 6, "frequency_cm-1": 19, "speed_km_per_s": 3.4, "lifetime_ps": 230, "percent_of_heat": 3.5}, {"branch": 2, "at": "q = (1/17, 0, 0)", "equivalent_wavevectors": 6, "frequency_cm-1": 20, "speed_km_per_s": 2.8, "lifetime_ps": 190, "percent_of_heat": 1.9}, {"branch": 5, "at": "q = (0, 0, 1)", "equivalent_wavevectors": 2, "frequency_cm-1": 48, "speed_km_per_s": 6.5, "lifetime_ps": 60, "percent_of_heat": 1.6}, {"branch": 5, "at": "q = (0, 1/17, 1)", "equivalent_wavevectors": 6, "frequency_cm-1": 62, "speed_km_per_s": 6.0, "lifetime_ps": 49, "percent_of_heat": 1.6}, {"branch": 5, "at": "q = (1/17, 0, 1)", "equivalent_wavevectors": 6, "frequency_cm-1": 61, "speed_km_per_s": 6.0, "lifetime_ps": 47, "percent_of_heat": 1.5}, {"branch": 4, "at": "q = (1/17, 1/17, 1)", "equivalent_wavevectors": 12, "frequency_cm-1": 60, "speed_km_per_s": 3.7, "lifetime_ps": 58, "percent_of_heat": 1.5}, {"branch": 2, "at": "q = (2/17, 0, 0)", "equivalent_wavevectors": 6, "frequency_cm-1": 37, "speed_km_per_s": 3.2, "lifetime_ps": 120, "percent_of_heat": 1.3}, {"branch": 3, "at": "q = (1/17, 0, 0)", "equivalent_wavevectors": 6, "frequency_cm-1": 32, "speed_km_per_s": 3.4, "lifetime_ps": 77, "percent_of_heat": 1.2}], "heat_capacity_weighted_anharmonic_linewidth_percent_of_frequency": 0.54, "cubic_forces_at_classical_thermal_displacements_percent_of_harmonic": 16, "four_phonon_percent_of_heat_carrying_phonons_scattering": 15, "tunnelling_percent_of_conductivity": 1}, "ground_state": {"method": "r²SCAN", "program": "dft", "energy_above_hull_meV_per_atom": 32, "magnetic_order": "none"}, "notes_on_the_results": {"notes": ["The conductivity would be 21% higher without four-phonon scattering, and 3% lower in the relaxation-time approximation.", "Our own correction for the longest sound waves, which phono3py's mesh samples poorly, gives 5% of the conductivity.", "By the fitted force constants, the lowest optical mode at Γ is 42 cm⁻¹, moving the atoms mostly perpendicular to c, with 38% of its kinetic energy on Cd, 24% on P, 21% on Al and 16% on Se; and the lowest mode of the waves that double the cell, at q = (0, 0, 3/2), is 26 cm⁻¹, moving the atoms mostly perpendicular to c, with 55% of its kinetic energy on Cd and 34% on Se. Under 40 cm⁻¹ the fit can be off by tens of cm⁻¹, and can hide a weak instability.", "A separate calculation of its harmonic spectrum, by frozen waves, found no imaginary mode at its own wavevectors."]}, "run_times": {"this_property": ["Drawing of randomly displaced supercells: 1 s on 4 vCPUs (Intel Xeon).", "r²SCAN single point, 110 runs: from 7 s (50 atoms, 5 k-points) to 23 s (50 atoms, 6 k-points) on 16 vCPUs, summing to 19 min.", "r²SCAN single point, 36 runs (30 atoms): from 14 s (10 k-points) to 19 s (9 k-points) on 4 vCPUs (AMD EPYC), summing to 9.8 min.", "r²SCAN DFPT permittivity and Born charges with their ground state (10 atoms, 100 k-points, further k-points of its own for the field's response): 23 s on 16 vCPUs (AMD EPYC).", "phono3py and FourPhonon, phonon Boltzmann transport with three-phonon scattering and randomly sampled four-phonon processes, after a fit of force constants to given forces (10 atoms, 867 three-phonon q-points): 3.8 min on 16 vCPUs (Intel Xeon).", "Together these used 6.9 vCPU-hours."]}}